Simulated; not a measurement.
{"material": "amorphous Ta₀.₈Si₀.₂O₂.₄ on Ga₂AsSb", "family": "amorphous insulators on silicon, germanium and other cubic channels", "design": {"channel": "Ga2AsSb", "host": "Ta", "guest": "Si", "share": 0.2, "nitrogen": 0}, "what": "one cell of amorphous Ta₀.₈Si₀.₂O₂.₄", "formula": "Ta24O72Si6", "method": "Quenched from the melt with the learned potential PET-MAD, which also gave the vibrations, and relaxed with its cell in r²SCAN (our DFT code). The gap with vibrations is from one snapshot, so its difference from the gap at rest is noisy. A gap is at Γ. It passes over one filled level for every 20 anions, and up to as many empty ones that are spread over fewer than ten atoms. The optical permittivity is from r²SCAN in VASP.", "check_against_measurements": {"summary": "This method failed its check, against internal photoemission from one group on 12 channels and photoemission from seven groups on silicon. Between channels, a change in the insulator's conduction edge over the channel's valence edge was 0.68 eV off (root mean square), where 0.5 was allowed and predicting no change gives 0.70. A change of insulator was 0.69 eV off for electrons, against 0.64, and 0.87 for holes, against 0.92. Without silica, both were about twice as far off as predicting no change. Against internal photoemission, the conduction edges of insulators other than silica lay 0.5 eV too low on silicon, on average, and 0.5 eV too high on germanium. Barriers for holes were 0.7 eV too high on average, and Al₂O₃'s and HfO₂'s on silicon 0.9 to 2.3 eV too high. Nine of the alloy channels weren't compared, SiGe among them. The channel's gap, which the barrier for electrons subtracts, is unchecked, as are the density, the permittivity and the bonds.", "properties": {}}, "caveats": ["By our own rule, a cell is partly crystallised if its cations' strongest Bragg peak is over half a perfect crystal's. Glassy ones have 0.15 to 0.4 of it, and some lie between.", "The hybrid's gaps of these glasses can miss those of real films by about 2 eV either way. Silica's is 9.9 eV against a measured 8.9 (Afanas'ev and Stesmans, 2000)."], "quench_ps": 13.8, "partly_crystallised": false, "density_g_cm3": 5.597, "optical_permittivity_zz": 3.294, "gap_ev": {"r2scan": 4.091, "hse06": 5.188, "dielectric_dependent_pbe0": 6.462, "dielectric_dependent_pbe0_with_vibrations": 6.271}, "cations": {"Si": {"anions_around": 4.0, "median_bond_angstrom": 1.637}, "Ta": {"anions_around": 5.542, "median_bond_angstrom": 1.94}}, "largest_force_left_ev_angstrom": 0.026, "structure_from_learned_potential": {"lattice_angstrom": [[11.868, 0.0, 0.0], [0.0, 11.868, 0.0], [0.0, 0.0, 11.868]], "sites_fractional": [["O", 0.6026, 0.2029, 0.21], ["O", 0.2379, 0.3313, 0.81], ["O", 0.0013, 0.2381, 0.0142], ["O", 0.721, 0.1083, 0.3623], ["Ta", 0.1397, 0.4566, 0.8096], ["Ta", 0.4351, 0.5407, 0.8421], ["O", 0.0142, 0.8862, 0.5707], ["Ta", 0.1651, 0.8594, 0.5473], ["O", 0.4715, 0.0254, 0.6307], ["O", 0.9173, 0.7087, 0.5059], ["Ta", 0.8462, 0.8603, 0.566], ["O", 0.9175, 0.8437, 0.8009], ["O", 0.3542, 0.8854, 0.3011], ["O", 0.3133, 0.5419, 0.52], ["O", 0.6546, 0.5915, 0.0293], ["Ta", 0.1464, 0.2887, 0.06], ["Ta", 0.4912, 0.808, 0.2699], ["Ta", 0.6297, 0.6554, 0.7159], ["O", 0.2697, 0.2154, 0.999], ["Ta", 0.3666, 0.2475, 0.8643], ["O", 0.1947, 0.9025, 0.1605], ["O", 0.8429, 0.487, 0.114], ["O", 0.4165, 0.2368, 0.7036], ["Si", 0.2356, 0.947, 0.2849], ["O", 0.7043, 0.5653, 0.5752], ["O", 0.9377, 0.4574, 0.5408], ["O", 0.4404, 0.5754, 0.0057], ["O", 0.4918, 0.1847, 0.9466], ["O", 0.5239, 0.6809, 0.1634], ["O", 0.1561, 0.4251, 0.9972], ["O", 0.9504, 0.6309, 0.7267], ["O", 0.2836, 0.1063, 0.7941], ["O", 0.8125, 0.2681, 0.2123], ["Si", 0.7084, 0.2272, 0.2946], ["O", 0.9022, 0.6752, 0.9651], ["O", 0.2363, 0.9613, 0.9503], ["O", 0.533, 0.5285, 0.7118], ["O", 0.0908, 0.2985, 0.4482], ["O", 0.7657, 0.7457, 0.65], ["O", 0.6236, 0.8316, 0.9763], ["O", 0.6343, 0.0427, 0.0443], ["Ta", 0.8183, 0.4266, 0.2586], ["Ta", 0.7943, 0.5598, 0.9702], ["Si", 0.1839, 0.5668, 0.5483], ["O", 0.1175, 0.5213, 0.4361], ["O", 0.652, 0.5082, 0.247], ["O", 0.1603, 0.2849, 0.2179], ["Ta", 0.8734, 0.5972, 0.5982], ["O", 0.2924, 0.5515, 0.7978], ["Ta", 0.86, 0.9945, 0.8166], ["Ta", 0.3858, 0.5176, 0.3773], ["O", 0.65, 0.8775, 0.2468], ["O", 0.7322, 0.6143, 0.8245], ["O", 0.2316, 0.0844, 0.3006], ["O", 0.9654, 0.4113, 0.3166], ["O", 0.1647, 0.7013, 0.5591], ["O", 0.1003, 0.5969, 0.8746], ["O", 0.2893, 0.1709, 0.5027], ["Ta", 0.0172, 0.7308, 0.8652], ["Si", 0.2171, 0.853, 0.0338], ["O", 0.7541, 0.2341, 0.9876], ["O", 0.8411, 0.898, 0.4067], ["O", 0.4165, 0.4747, 0.2201], ["Si", 0.6908, 0.9496, 0.9626], ["O", 0.2124, 0.9966, 0.6395], ["O", 0.442, 0.3871, 0.8805], ["O", 0.3449, 0.8534, 0.5415], ["O", 0.525, 0.9244, 0.401], ["Ta", 0.1687, 0.9775, 0.8078], ["O", 0.8116, 0.5501, 0.3733], ["O", 0.7111, 0.3413, 0.3705], ["O", 0.162, 0.8993, 0.3944], ["O", 0.6946, 0.9843, 0.8276], ["O", 0.8283, 0.957, 0.9765], ["O", 0.8437, 0.9908, 0.6547], ["O", 0.1375, 0.494, 0.6536], ["Ta", 0.4951, 0.8876, 0.5551], ["O", 0.8642, 0.1652, 0.8066], ["O", 0.3122, 0.3581, 0.3719], ["Ta", 0.6148, 0.202, 0.0482], ["O", 0.0311, 0.0347, 0.8362], ["Ta", 0.5398, 0.5047, 0.1262], ["O", 0.5372, 0.7646, 0.6394], ["O", 0.0992, 0.7983, 0.9875], ["O", 0.6134, 0.7115, 0.3862], ["O", 0.5772, 0.3682, 0.0632], ["O", 0.5231, 0.4834, 0.4378], ["Ta", 0.6593, 0.5684, 0.4103], ["Ta", 0.3423, 0.1161, 0.6383], ["Ta", 0.4896, 0.7483, 0.0172], ["Ta", 0.2154, 0.2394, 0.3667], ["O", 0.4683, 0.8701, 0.1246], ["Si", 0.024, 0.4214, 0.4395], ["O", 0.5151, 0.6923, 0.8476], ["O", 0.1419, 0.828, 0.7658], ["O", 0.0073, 0.3659, 0.8202], ["O", 0.8105, 0.4217, 0.8937], ["O", 0.6768, 0.9128, 0.5347], ["Ta", 0.6956, 0.9519, 0.3752], ["O", 0.3259, 0.7719, 0.0058], ["Ta", 0.8914, 0.2817, 0.9029], ["O", 0.4015, 0.6696, 0.3397]]}, "structure_after_r2scan": {"lattice_angstrom": [[12.168, -0.409, 0.136], [-0.409, 11.787, -0.027], [0.136, -0.027, 11.729]], "sites_fractional": [["O", 0.5867, 0.1877, 0.2064], ["O", 0.2421, 0.3295, 0.8005], ["O", 0.9911, 0.254, 0.0332], ["O", 0.7078, 0.0915, 0.3565], ["Ta", 0.1474, 0.4516, 0.8057], ["Ta", 0.4365, 0.5406, 0.8379], ["O", 0.0119, 0.8849, 0.5593], ["Ta", 0.1554, 0.8523, 0.5477], ["O", 0.4583, 0.019, 0.6212], ["O", 0.8963, 0.7095, 0.5072], ["Ta", 0.8432, 0.8662, 0.5642], ["O", 0.923, 0.84, 0.8156], ["O", 0.3666, 0.9307, 0.3004], ["O", 0.3043, 0.5653, 0.5151], ["O", 0.6724, 0.6005, 0.0533], ["Ta", 0.1431, 0.2963, 0.0617], ["Ta", 0.4799, 0.8301, 0.2563], ["Ta", 0.6375, 0.6645, 0.7228], ["O", 0.25, 0.2128, 0.993], ["Ta", 0.3593, 0.2472, 0.8642], ["O", 0.2065, 0.8957, 0.1582], ["O", 0.8347, 0.4771, 0.1189], ["O", 0.4212, 0.2344, 0.7065], ["Si", 0.2405, 0.9569, 0.2814], ["O", 0.7132, 0.5686, 0.5884], ["O", 0.9437, 0.4415, 0.5406], ["O", 0.456, 0.5734, 0.0045], ["O", 0.4765, 0.1881, 0.9531], ["O", 0.5179, 0.6961, 0.159], ["O", 0.1676, 0.4305, 0.9915], ["O", 0.9397, 0.6272, 0.7213], ["O", 0.278, 0.107, 0.788], ["O", 0.7948, 0.2574, 0.2071], ["Si", 0.6914, 0.2092, 0.2906], ["O", 0.913, 0.6669, 0.969], ["O", 0.257, 0.9505, 0.9392], ["O", 0.5349, 0.5305, 0.7122], ["O", 0.088, 0.2881, 0.4413], ["O", 0.7576, 0.7663, 0.6678], ["O", 0.6217, 0.8314, 0.9816], ["O", 0.6271, 0.0483, 0.0252], ["Ta", 0.8077, 0.4134, 0.2654], ["Ta", 0.798, 0.557, 0.9747], ["Si", 0.1742, 0.5639, 0.5386], ["O", 0.1162, 0.5096, 0.4242], ["O", 0.6563, 0.5163, 0.2608], ["O", 0.1739, 0.3015, 0.2171], ["Ta", 0.8762, 0.5799, 0.5878], ["O", 0.2974, 0.5517, 0.796], ["Ta", 0.8722, 0.9896, 0.826], ["Ta", 0.3943, 0.5363, 0.3846], ["O", 0.6313, 0.887, 0.2363], ["O", 0.7204, 0.6111, 0.8394], ["O", 0.2227, 0.0932, 0.2927], ["O", 0.9527, 0.3928, 0.316], ["O", 0.1346, 0.6913, 0.5496], ["O", 0.1012, 0.595, 0.8586], ["O", 0.2911, 0.1766, 0.4984], ["Ta", 0.0207, 0.7243, 0.8556], ["Si", 0.2247, 0.8457, 0.0285], ["O", 0.7406, 0.2468, 0.9784], ["O", 0.847, 0.9036, 0.3993], ["O", 0.4272, 0.4907, 0.2309], ["Si", 0.6916, 0.951, 0.9606], ["O", 0.2141, 0.9927, 0.6358], ["O", 0.436, 0.389, 0.8869], ["O", 0.3298, 0.828, 0.554], ["O", 0.5285, 0.8942, 0.4127], ["Ta", 0.1723, 0.9712, 0.8085], ["O", 0.8139, 0.5277, 0.3956], ["O", 0.6925, 0.3247, 0.3668], ["O", 0.1743, 0.8955, 0.3926], ["O", 0.7097, 0.9709, 0.8228], ["O", 0.8235, 0.964, 0.9872], ["O", 0.8658, 0.9913, 0.6616], ["O", 0.1387, 0.485, 0.6472], ["Ta", 0.4746, 0.8702, 0.5609], ["O", 0.88, 0.16, 0.8232], ["O", 0.3142, 0.3735, 0.3823], ["Ta", 0.6034, 0.2039, 0.044], ["O", 0.0437, 0.0291, 0.8477], ["Ta", 0.5503, 0.5152, 0.1293], ["O", 0.5375, 0.7536, 0.6316], ["O", 0.1056, 0.7993, 0.9758], ["O", 0.6759, 0.7329, 0.3959], ["O", 0.5762, 0.3737, 0.0738], ["O", 0.5252, 0.5191, 0.4546], ["Ta", 0.6724, 0.5828, 0.4155], ["Ta", 0.3426, 0.1165, 0.6312], ["Ta", 0.4813, 0.7516, 0.0115], ["Ta", 0.219, 0.247, 0.366], ["O", 0.4514, 0.8808, 0.1077], ["Si", 0.0214, 0.4059, 0.4324], ["O", 0.5124, 0.7007, 0.8441], ["O", 0.1355, 0.823, 0.7466], ["O", 0.0155, 0.3591, 0.8269], ["O", 0.8271, 0.4283, 0.8874], ["O", 0.6897, 0.9218, 0.5387], ["Ta", 0.7, 0.9312, 0.3769], ["O", 0.3181, 0.7544, 0.0034], ["Ta", 0.8915, 0.2847, 0.915], ["O", 0.4123, 0.6927, 0.3446]]}, "run_times": ["r²SCAN and HSE06 on the channel's crystal in our DFT code (8 atoms): 91 s on 16 vCPUs (AMD EPYC).", "melt, quench and vibrations of the glass with PET-MAD, 6 runs (102 atoms): 1,055 to 2,287 s each on 4 vCPUs (AMD EPYC, Intel Xeon).", "r²SCAN relaxation of the glass in our DFT code, 6 runs (102 atoms): 179 to 364 s each on 16 vCPUs (AMD EPYC, Intel Xeon).", "levels of the glass in our DFT code, once with HSE06 and twice with dielectric-dependent PBE0, 6 runs (102 atoms): 189 to 661 s each on 16 vCPUs (AMD EPYC, Intel Xeon).", "melt and quench of the insulator on the channel with PET-MAD, 10 runs (236 atoms): 556 to 1,255 s each on 16 vCPUs (AMD EPYC, Intel Xeon).", "r²SCAN relaxation of the stack in our DFT code, 10 runs (236 atoms): 206 to 521 s each on 16 vCPUs (AMD EPYC, Intel Xeon)."]}